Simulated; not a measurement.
{"formula": "Zr6ZnAs2", "space_group": "P-62m", "property": "plasma frequency and Fermi velocity", "method": {"name": "r²SCAN", "program": "The DFT code and BoltzTraP2 26.3.1", "known_error": "In our tests on 28 metals, its plasma frequencies missed the measured ones by 13% in the median and were mostly too high, most of all in the magnets Fe and FeSn, at 1.7 and 2.6 times the measured."}, "notes": ["BoltzTraP2 interpolated the bands from 108 irreducible k-points. The sums over the Fermi surface are at 300 K, without spin–orbit coupling. The plasma frequency is Drude's, unscreened. All electrons are taken to have one mean free path λ, which isn't calculated. Correlations that make electrons heavier are left out."], "values": {"plasma_frequency_eV": 2.75, "rms_fermi_velocity_1e5_m_per_s": 3.32, "resistivity_times_mean_free_path_1e-16_ohm_m2": 22.3, "lowest_plasma_frequency_eV": 1.91, "highest_plasma_frequency_eV": 3.94, "resistivity_times_mean_free_path_along_best_axis_1e-16_ohm_m2": 11.1, "resistivity_times_mean_free_path_along_worst_axis_1e-16_ohm_m2": 45.2}, "structure": {"cell": {"a": 7.432, "c": 3.778}, "sites": [["Zr", "3f", 0.4129, 0, 0], ["Zr", "3g", 0.7476, 0, 0.5], ["Zn", "1a", 0, 0, 0], ["As", "2d", "1/3", "2/3", 0.5]], "relaxed_in": "r²SCAN", "starting_structure": "a calculated one from the Alexandria database"}, "ground_state": {"method": "r²SCAN", "program": "dft", "energy_above_hull_meV_per_atom": 21, "magnetic_order": "none"}, "notes_on_the_results": {"notes": ["The plasma frequency is 1.91 eV in the ab plane and 3.94 along c, with a root mean square of 2.75. On their own k-mesh, these sums have 0.53 states per eV and atom at the Fermi level.", "The resistivity times λ is 45.2 × 10⁻¹⁶ Ω m² in the ab plane and 11.1 along c, with a harmonic mean of 22.3."]}, "run_times": {"this_property": ["r²SCAN single point with band energies, 2 runs (9 atoms, 297 k-points): 23 s (bands at 56 k-points) and 32 s (bands at 108 k-points) on 4 vCPUs (AMD EPYC).", "r²SCAN single point with band energies (9 atoms, 297 k-points, bands at 320 k-points): 21 s on 16 vCPUs (AMD EPYC).", "BoltzTraP2, band interpolation and Boltzmann transport, 2 runs (9 atoms, 6 bands): 5 s (56 irreducible k-points) and 5 s (108 irreducible k-points) on 4 vCPUs (AMD EPYC).", "Together these used 9.9 vCPU-minutes."]}}